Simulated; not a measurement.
{"formula": "FrTaN2", "space_group": "I-42d", "property": "electric field gradients and quadrupole couplings", "method": {"name": "r²SCAN", "program": "dft", "known_error": "In our tests on 74 crystals, 83 quadrupole couplings of various elements lay typically 10% from the measured ones, and within 25% four times in five, though small ones can be far off."}, "notes": ["The gradients are for atoms at rest. Vzz is the tensor's principal value of largest size. A coupling is the size of eQVzz/h, for the isotope's tabulated quadrupole moment Q (Stone, IAEA, INDC(NDS)-0833, 2021).", "Spin–orbit coupling is left out, which can move the gradients at and beside Ta. In our tests it moved some heavy elements' by next to nothing, and Bi's in Bi₂Se₃ by over half.", "We haven't compared a gradient at Fr with measurement, so the known error doesn't cover it.", "The remaining notes are on the crystal's structure and ground state.", "Nearly all the compounds of Fr from which the hull is built are copies of like elements' compounds, so a missing competing phase is likelier than usual.", "The gap in r²SCAN is typically 20 to 30% too narrow, by our tests."], "structure": {"cell": {"a": 6.298, "c": 8.91}, "sites": [["Fr", "4a", 0, 0, 0], ["Ta", "4b", 0, 0, 0.5], ["N", "8d", 0.4877, 0.25, 0.125]], "relaxed_in": "r²SCAN", "starting_structure": "a guess, made by putting other elements into another crystal's structure, with its cell estimated from like compounds, by learned potentials and a fit to DFT's volumes"}, "values": {"sites": {"Fr": {"Vzz_1e21_V_per_m2": 0.24, "asymmetry": 0.0}, "Ta": {"Vzz_1e21_V_per_m2": 0.146, "asymmetry": 0.0, "isotope": "181Ta", "quadrupole_coupling_size_MHz": 11.2, "highest_NQR_line_MHz": 2.4}, "N": {"Vzz_1e21_V_per_m2": -2.23, "asymmetry": 0.01, "Vzz_axis": "towards a neighbouring Ta", "isotope": "14N", "quadrupole_coupling_size_MHz": 1.1, "highest_NQR_line_MHz": 0.83}}}, "ground_state": {"method": "r²SCAN", "program": "dft", "energy_above_hull_meV_per_atom": 0, "magnetic_order": "none"}, "notes_on_the_results": {"notes": ["Among the atoms of N, Vzz lies along 4 different directions.", "By Löwdin's projections, N's p orbital along the axis of Vzz holds 1.41 electrons, and the two across it 1.47 each on average. These counts move charge from anions to cations, so they compare only between sites with like neighbours, and to about 0.03 electron. In our tests an imbalance of under 0.2 electron followed the gradient poorly."]}, "run_times": {"this_property": ["r²SCAN single point with electric field gradients (8 atoms, 6×6×6 k-mesh): 14 s on 4 vCPUs (Intel Xeon).", "r²SCAN single point (8 atoms, 6×6×6 k-mesh): 17 s on 4 vCPUs (Intel Xeon).", "Together these used 2.1 vCPU-minutes."]}}